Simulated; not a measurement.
{"formula": "Cu3Se8", "space_group": "R-3", "property": "orbital make-up of the electronic states", "method": {"name": "r²SCAN, with Löwdin's projections of the states", "program": "our DFT code", "known_error": "In our tests on 61 crystals, our DFT code and VASP agreed within 0.05 eV on a centre and 1 point on a share nine times in ten, but another choice of orbitals often changes a share by 10 to 60% of itself, and typically moves a centre by 0.1 eV, or by 0.3 for an early metal's d and 0.7 for a metal's p."}, "notes": ["Our DFT code projects the states on free atoms' orbitals, made orthogonal by Löwdin's method, and our own script averages over energy, so counts and shares are approximate.", "A shell's centre is the mean energy of the middle 80% of its filled states, over all its element's atoms, and its marks are the means around their 10% and 90% points. Its count includes its share of the bonds, so a formally empty shell has one too.", "Energies are from the Fermi level, and states are counted down to −12 eV, or −17 for Se 4p. A shell may have gaps between its marks, so its centre is a mean and needn't be a level. Weight in a distant band can pull a mark far out, and the centre too.", "Densities of states are of both spins, and are converged to about 5%, except beside narrow peaks and in dips. Those at the Fermi level are averaged over about 0.1 eV, so beside a steep edge they take in its tail.", "The rest of the states lies in shells that aren't named, such as most elements' outer s, or in no orbital, as between the atoms. Most metals' empty p shells aren't projected on, so their neighbours' counts and shares take in part of that weight.", "These states are calculated without spin–orbit coupling, which would split Se 4p."], "values": {"filled_shells": {"Cu 3d": {"electrons_per_atom": 9.6, "centre_eV": -2.95, "lower_mark_eV": -4.1, "upper_mark_eV": -1.7}, "Se 4p": {"electrons_per_atom": 4.3, "centre_eV": -3.47, "lower_mark_eV": -6.6, "upper_mark_eV": -0.7}}, "states_at_the_fermi_level_per_eV_per_atom": 0.77, "mean_states_per_eV_per_atom_in_ranges_from_the_fermi_level": {"−1.5 to 0 eV": 0.6, "−0.3 to 0 eV": 0.78, "0 to 0.3 eV": 0.7, "0 to 1.5 eV": 0.3}, "shares_at_the_fermi_level_percent": {"Se 4p": 75, "Cu 3d": 21, "the rest": 4}, "states_at_the_fermi_level_per_eV_per_atom_of_its_element": {"Cu 3d": 0.59, "Se 4p": 0.8}}, "structure": {"cell": {"a": 8.698, "c": 10.381}, "sites": [["Cu", "9d", 0.5, 0, 0.5], ["Se", "6c", 0, 0, 0.1122], ["Se", "18f", 0.0222, 0.2626, 0.3708]], "relaxed_in": "r²SCAN", "starting_structure": "a calculated one from the Alexandria database"}, "ground_state": {"method": "r²SCAN", "program": "our DFT code", "energy_above_hull_meV_per_atom": 76, "magnetic_order": "none"}, "notes_on_the_results": {"notes": ["Within 1.5 eV of the Fermi level the density of states, per eV and atom and averaged over about 0.1 eV, is highest (0.81) at −0.10 eV. It stays above half of that from −0.62 to +0.53 eV. Within 1.5 eV of the Fermi level it is lowest (0.000) at the upper end of that range."]}, "run_times": {"this_property": ["Our DFT code, r²SCAN single point with density of states (11 atoms, 6×6×6 k-mesh, 11×11×11 k-mesh for the density of states): 36 s on 16 vCPUs (Intel Xeon)."]}}